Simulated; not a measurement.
{"formula": "LaSnOS2", "space_group": "P4/nmm", "property": "Bader charges", "method": {"name": "r²SCAN, with Bader's analysis of the density", "program": "our DFT code", "known_error": "In our tests on over 100 crystals, our DFT code's and VASP's mean charges of an element differed by 0.01 e in the median, and by about 0.3 e at most, in perchlorates, where our DFT code's match a calculation with all the electrons."}, "notes": ["Sites are numbered by element in the order of the structure's list, and are given only where an element's atoms differ by 0.05 e or more.", "A Bader charge is not an oxidation state: in a salt it's usually smaller, and in an alloy it also counts how the atoms share the space.", "Our own script averages the atoms' charges, and gives any maximum of the density on a bond between two like atoms of a non-metal or metalloid to those atoms.", "Electrons between the atoms, as in an electride, count as an atom's unless the density has a maximum there.", "The values leave out spin–orbit coupling."], "values": {"mean_charges_e": {"La": 2.07, "Sn": 1.31, "O": -1.33, "S": -1.03}, "charges_of_unlike_sites_e": {"S1": -0.94, "S2": -1.12}, "mean_basin_volumes_Å3": {"La": 19.2, "Sn": 19.5, "O": 12.6, "S": 28.3}}, "structure": {"origin_choice": 2, "cell": {"a": 3.962, "c": 13.731}, "sites": [["La", "2c", 0.25, 0.25, 0.0935], ["Sn", "2c", 0.25, 0.25, 0.6215], ["O", "2a", 0.75, 0.25, 0], ["S", "2c", 0.25, 0.25, 0.3999], ["S", "2c", 0.25, 0.25, 0.7977]], "relaxed_in": "r²SCAN", "starting_structure": "a calculated one from the Alexandria database"}, "ground_state": {"method": "r²SCAN", "program": "our DFT code", "energy_above_hull_meV_per_atom": 81, "magnetic_order": "none"}, "run_times": {"this_property": ["Our DFT code, r²SCAN single point with Bader charges (10 atoms, 400 k-points): 23 s on 4 vCPUs (AMD EPYC)."]}}